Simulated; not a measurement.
{"formula": "Hf5NiRu4", "space_group": "P4/mmm", "property": "plasma frequency and Fermi velocity", "method": {"name": "r²SCAN", "program": "The DFT code and BoltzTraP2 26.3.1", "known_error": "In our tests on 28 metals, its plasma frequencies missed the measured ones by 13% in the median and were mostly too high, most of all in the magnets Fe and FeSn, at 1.7 and 2.6 times the measured."}, "notes": ["BoltzTraP2 interpolated the bands from 1020 irreducible k-points. The sums over the Fermi surface are at 300 K, without spin–orbit coupling. The plasma frequency is Drude's, unscreened. All electrons are taken to have one mean free path λ, which isn't calculated. Correlations that make electrons heavier are left out.", "These are the figures of the magnetic order that is given, and can change much with that order.", "The remaining notes are on the crystal's structure and ground state.", "r²SCAN can give a metal moments that are too large, or that the real one lacks, and can choose the wrong order."], "structure": {"cell": {"a": 3.225, "c": 16.042}, "sites": [["Hf", "1a", 0, 0, 0], ["Hf", "2g", 0, 0, 0.2017], ["Hf", "2g", 0, 0, 0.4033], ["Ni", "1d", 0.5, 0.5, 0.5], ["Ru", "2h", 0.5, 0.5, 0.101], ["Ru", "2h", 0.5, 0.5, 0.3029]], "relaxed_in": "r²SCAN", "starting_structure": "a calculated one from the Alexandria database"}, "values": {"plasma_frequency_eV": 3.07, "rms_fermi_velocity_1e5_m_per_s": 4.4, "resistivity_times_mean_free_path_1e-16_ohm_m2": 26.0, "lowest_plasma_frequency_eV": 2.75, "highest_plasma_frequency_eV": 3.21, "resistivity_times_mean_free_path_along_best_axis_1e-16_ohm_m2": 24.1, "resistivity_times_mean_free_path_along_worst_axis_1e-16_ohm_m2": 30.8}, "ground_state": {"method": "r²SCAN", "program": "dft", "energy_above_hull_meV_per_atom": 37, "magnetic_order": "antiferromagnetic"}, "notes_on_the_results": {"notes": ["The plasma frequency is 3.21 eV in the ab plane and 2.75 along c, with a root mean square of 3.07. On their own k-mesh, these sums have 0.31 states per eV and atom at the Fermi level.", "The resistivity times λ is 24.1 × 10⁻¹⁶ Ω m² in the ab plane and 30.8 along c, with a harmonic mean of 26.0."]}, "run_times": {"this_property": ["r²SCAN single point with band energies, 13 runs (20 atoms, 256 k-points, spin-polarised): from 59 s (bands at 30 k-points) to 4.3 min (bands at 320 k-points) on 16 vCPUs, summing to 29 min.", "BoltzTraP2, band interpolation and Boltzmann transport, 5 runs (20 atoms, 22 bands): from 3 s (30 irreducible k-points) to 15 s (1,020 irreducible k-points) on 4 vCPUs (AMD EPYC), summing to 39 s.", "Together these used 7.9 vCPU-hours."]}}